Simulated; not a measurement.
{"formula": "Sr2RuAuN", "space_group": "P4/mmm", "property": "orbital make-up of the electronic states", "method": {"name": "r²SCAN, with Löwdin's projections of the states", "program": "our DFT code", "known_error": "In our tests on 61 crystals, our DFT code and VASP agreed within 0.05 eV on a centre and 1 point on a share nine times in ten, but another choice of orbitals often changes a share by 10 to 60% of itself, and typically moves a centre by 0.1 eV, or by 0.3 for an early metal's d and 0.7 for a metal's p."}, "notes": ["Our DFT code projects the states on free atoms' orbitals, made orthogonal by Löwdin's method, and our own script averages over energy, so counts and shares are approximate.", "A shell's centre is the mean energy of the middle 80% of its filled states, over all its element's atoms, and its marks are the means around their 10% and 90% points. Its count includes its share of the bonds, so a formally empty shell has one too.", "What a shell has below the lowest energy that is counted, as in the 2s bands of N, O and F, is left out, so its count can be short.", "Energies are from the Fermi level, and states are counted down to −12 eV. A shell may have gaps between its marks, so its centre is a mean and needn't be a level. Weight in a distant band can pull a mark far out, and the centre too.", "Densities of states are of both spins, and are converged to about 5%, except beside narrow peaks and in dips. Those at the Fermi level are averaged over about 0.1 eV, so beside a steep edge they take in its tail.", "The rest of the states lies in shells that aren't named, such as most elements' outer s, or in no orbital, as between the atoms. Most metals' empty p shells aren't projected on, so their neighbours' counts and shares take in part of that weight.", "The empty d shell of Sr is projected on for the shares, and not for the counts.", "The d shell of Sr is wide enough to take in part of the neighbours' states, so its weight at the Fermi level can be too high.", "These states are calculated without spin–orbit coupling, which would split Au 5d."], "structure": {"cell": {"a": 5.397, "c": 3.776}, "sites": [["Sr", "2e", 0, 0.5, 0.5], ["Ru", "1a", 0, 0, 0], ["Au", "1c", 0.5, 0.5, 0], ["N", "1b", 0, 0, 0.5]], "relaxed_in": "r²SCAN", "starting_structure": "a calculated one from the Alexandria database"}, "values": {"filled_shells": {"Ru 4d": {"electrons_per_atom": 7.2, "centre_eV": -1.8, "lower_mark_eV": -5.1, "upper_mark_eV": -0.7}, "Au 5d": {"electrons_per_atom": 9.9, "centre_eV": -4.38, "lower_mark_eV": -4.6, "upper_mark_eV": -4.1}, "N 2p": {"electrons_per_atom": 4.2, "centre_eV": -4.25, "lower_mark_eV": -6.1, "upper_mark_eV": -2.1}}, "states_at_the_fermi_level_per_eV_per_atom": 0.32, "mean_states_per_eV_per_atom_in_ranges_from_the_fermi_level": {"−1.5 to 0 eV": 0.87, "−0.3 to 0 eV": 0.31, "0 to 0.3 eV": 0.38, "0 to 1.5 eV": 0.4}, "shares_at_the_fermi_level_percent": {"Sr 4d": 37, "Ru 4d": 34, "N 2p": 11, "Au 5d": 1, "the rest": 18}, "states_at_the_fermi_level_per_eV_per_atom_of_its_element": {"Sr 4d": 0.29, "Ru 4d": 0.53, "Au 5d": 0.023, "N 2p": 0.17}}, "ground_state": {"method": "r²SCAN", "program": "our DFT code", "energy_above_hull_meV_per_atom": 42, "magnetic_order": "none"}, "notes_on_the_results": {"notes": ["Within 1.5 eV of the Fermi level the density of states, per eV and atom and averaged over about 0.1 eV, is highest (2.05) at −1.20 eV. It stays above half of that from −1.43 to −0.98 eV. Within 1.5 eV of the Fermi level it is lowest (0.30) at −0.20 eV."]}, "run_times": {"this_property": ["Our DFT code, r²SCAN single point with density of states, 2 runs (5 atoms, 490 k-points, 2,448-point k-mesh for the density of states): 24 to 27 s each on 4 vCPUs (AMD EPYC).", "Of these, the runs added for the analysis of the shells (methods run: r²SCAN) used 1.8 vCPU-minutes.", "Of these, the runs added for the analysis of the Fermi level (methods run: r²SCAN) used 96 vCPU-seconds.", "A calculation may also rest on runs that weren't added for it."]}}